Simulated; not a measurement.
{"film": "amorphous InGaZnO₄ of low density (5.24 g/cm³)", "defect": "an added H₂ molecule", "method": "Plane-wave PAW DFT in our DFT code, at the one k-point (¼, ¼, ¼) and at the film's own fixed lattice. r²SCAN found the structures, with the middle of a smooth cutoff at 330 eV in the searches and then at 540 eV. HSE06, DD-PBE0 and HISS are single points at those structures, at 510 eV. DD-PBE0 has 1/ε∞ = 0.307 of exact exchange, by the film's calculated ε∞, and HISS is a double range-separated hybrid. An even number of electrons was relaxed without spin, and then tested for a lower magnetic state in r²SCAN, but in the hybrids only at saddles with a narrow gap. \"HSE06, relaxed\" is no single point, but has each structure converged again in HSE06. At each charge DFT relaxed starting structures about the site, and for a full shell that stayed there a learned potential proposed more. The lowest form at the site was taken, which needn't be the lowest in the cell. Where hops were searched, it then settled, step by step, into any lower minimum that it reaches with its electrons kept, either over less than 0.2 eV or, if that minimum is no hop away, by a way no higher than its lowest hop. Values are for the settled form unless they say otherwise. Only intact H₂ was searched, and a split pair may lie lower. Its turning is treated as a harmonic vibration, which is crude in a wide void. A formation energy has the Fermi level at the conduction edge, counts O from ½O₂ and H from ½H₂ at rest, and has Kumagai and Oba's correction for a charge's images. A level (q/q′) is the Fermi level at which those charges tie. Levels are counted from the same method's conduction edge in the perfect cell, with its atoms at rest, so a negative one is in the gap and a positive one in the band. A hop moves an O or H by over 1.5 Å to another site, or changes what an H is bonded to. It keeps any trapped electrons at every minimum and saddle on its way, and in r²SCAN has a barrier back of at least 0.15 eV. Its barrier is r²SCAN's highest saddle over the start, with no zero-point energy or correction for images. Where it has several, those within 0.1 eV of that one were tested too, and some lower ones, as where its prefactor is large. Its rate adds the waiting time over any of them that lengthens the wait by a quarter or more in some method. An untested one may still be the slowest. A rate is along that one way, and counts no time in any minimum but the start. A hop's end may fall further. A single hop may be undone, so these aren't the activation energies of diffusion. Rates are from harmonic transition-state theory with quantum modes and no thermal expansion, times Skodje and Truhlar's tunnelling factor for a parabolic barrier. A prefactor is one saddle's rate divided by exp(−barrier/kT), so it includes the zero-point energy, which the barrier leaves out. Every method's rate has r²SCAN's prefactor, in which any other mode within 15 cm⁻¹ of zero counts as 15. A site that has no such form, as one that traps nothing, has no value. A hop is a site's lowest of its sort in r²SCAN, even where the defect would sooner ionise. A site has no value where none of that sort was converged, and may have none where its search suggests a lower one, so those that have one needn't be typical. Nor has it one in a method in which the hop is shallow, with a filled level at its start or a counted saddle over the conduction edge or within 0.3 eV of it. Two sites of a cell that give the same values, as where they lead to one form, count once. Each quantity is over the sites that have it in all the methods shown, and a method that lacks over a fifth of its sites isn't shown. Sites are grouped by the metals about the vacant site, the hydroxyl's O or the hydride, and for a level about the O that was taken out.", "film's_making": "The film is modelled by 8 cubic, periodic and stoichiometric cells of 168 atoms, with no surface and no hydrogen of their own. A learned potential cooled each from a melt, at 10 K/ps from 1,900 to 700 K, in a swollen box that it then released, which left it less dense, with wider voids. r²SCAN relaxed the cells to zero pressure, though a cube keeps a shear stress of about 1 GPa, and aged them: it put a vacancy (neutral, and +2) or a proton at each O, or a hydride beside each metal atom, relaxed, undid that and relaxed again, and kept any form that was over 0.04 eV lower with no O–O or metal–metal bond. A wider search can still find lower ones. A sputtered or ALD film isn't made so, and its structure may differ.", "known_errors": {"levels": "At 34 sites r²SCAN's search was repeated with twice the effort and another seed. Of their 60 forms, 49 kept their energy within 0.05 eV. Seven came out lower, by up to 0.4 eV (about 30% of r²SCAN's gap), and four higher, by up to 0.75. Forms in five compositions were relaxed again in cells eight times as large, in r²SCAN at the lower cutoff and with no new search. Some bare vacancies then gave their electrons to the band, and fell by 0.4 to 1.5 eV (30% of r²SCAN's gap or more), so the small cell can hold forms that a film wouldn't. They were all three neutral ones whose filled level lay within 0.3 eV of the conduction edge, three of 13 from there to 0.7, and seven of nine at +1 within 0.6, but none of 13 deeper forms. With electrons kept at the defect, 39 levels moved by 0.05 eV (root mean square; 4% of that gap), and 81 formation energies by 0.06, but 20 others, in which more than five atoms move over 0.5 Å, by 0.18 (15%). At the same structures, 16 r²SCAN levels differed in VASP by 0.04 eV, and 40 formation energies by 0.07 (root mean squares; 3 and 5% of the gap). From each method's conduction edge, 29 levels lay on average 0.57 eV higher in r²SCAN than in the RPA with G₀W₀'s edge, and 0.40 higher in HSE06 (19 and 14% of G₀W₀'s gap). DD-PBE0's and HISS's differed from the RPA's by 2 and 5% of it (root mean squares), though their gaps are 17% wider.", "hops": "At 34 sites r²SCAN's search was repeated with twice the effort and another seed. Of their 50 lowest barriers, 37 stayed within 0.05 eV. The rest moved by a median of 24%, and three several-fold, mostly as the defect began in another form. At the full cutoff and with opposite finite differences, 12 hops' r²SCAN prefactors moved by 0.08 of a decade (root mean square; 20%), but the harmonic approximation itself wasn't tested. Converged again in cells eight times as large, in r²SCAN at the lower cutoff, 61 barriers moved by 0.10 eV (root mean square; 12% of their mean), and most where the defect rearranges the film widely. Nine more had saddles whose filled level lay over r²SCAN's conduction edge or within 0.3 eV of it, and at least four of those ionised. Even with their electrons kept at the defect, the nine fell by 25% on average (17% in HSE06 at those structures), and two by over 75%. At the same structures, 31 r²SCAN barriers differed in VASP by 0.05 eV (root mean square; 6%). Against the RPA at the same structures, 36 barriers of defects with H were on average 12% lower in r²SCAN, and 7 to 8% in HSE06 and DD-PBE0, while HISS's scattered by 12%. For 24 of bare vacancies, the root mean square difference was 5% in HSE06 and DD-PBE0, 10% in r²SCAN and 14% in HISS."}, "lab_check": {"levels": "We found no measured energy of H₂ in such a film, so that is unchecked. In crystalline ZnO, r²SCAN's harmonic H–H stretch was 1.4% under the one that measured lines imply.", "hops": "We found no measured barrier or rate that is known to be this defect's, so these values are unchecked. Models of films' anneals and transistors' drift that were built on like calculations have missed their tests against measurements."}, "density_g/cm³": 5.24, "sites": "8 in 8 cells, each chosen beside its cell's widest void", "mean_gap_eV": {"r²SCAN": 1.39, "HSE06": 2.52, "DD-PBE0": 3.78, "HISS": 3.4, "HSE06, relaxed": 2.58}, "the formation energy at charge 0, where H₂ stays whole, in eV": {"sites": 8, "mean": {"r²SCAN": -0.1, "HSE06": -0.03, "DD-PBE0": -0.03, "HISS": -0.05, "HSE06, relaxed": -0.03}, "standard_deviation": {"r²SCAN": 0.04, "HSE06": 0.04, "DD-PBE0": 0.03, "HISS": 0.03, "HSE06, relaxed": 0.03}, "least": {"r²SCAN": -0.15, "HSE06": -0.06, "DD-PBE0": -0.07, "HISS": -0.1, "HSE06, relaxed": -0.06}, "most": {"r²SCAN": -0.04, "HSE06": 0.04, "DD-PBE0": 0.04, "HISS": 0.01, "HSE06, relaxed": 0.04}}, "the barrier of the lowest hop found at charge 0 (from H₂ to one H on metal and a hydroxyl), in eV": {"sites": 8, "mean": {"r²SCAN": 0.49, "HSE06": 0.53, "DD-PBE0": 0.55, "HISS": 0.6, "HSE06, relaxed": 0.54}, "standard_deviation": {"r²SCAN": 0.22, "HSE06": 0.21, "DD-PBE0": 0.21, "HISS": 0.23, "HSE06, relaxed": 0.22}, "least": {"r²SCAN": 0.25, "HSE06": 0.31, "DD-PBE0": 0.33, "HISS": 0.37, "HSE06, relaxed": 0.31}, "most": {"r²SCAN": 0.84, "HSE06": 0.88, "DD-PBE0": 0.89, "HISS": 0.95, "HSE06, relaxed": 0.9}}, "log10 of the rate per second of the lowest hop found at charge 0 (from H₂ to one H on metal and a hydroxyl), at 100 °C": {"sites": 8, "mean": {"r²SCAN": 4.8, "HSE06": 4.2, "DD-PBE0": 4.0, "HISS": 3.3, "HSE06, relaxed": 4.1}, "standard_deviation": {"r²SCAN": 2.8, "HSE06": 2.7, "DD-PBE0": 2.7, "HISS": 2.9, "HSE06, relaxed": 2.8}}, "log10 of the rate per second of the lowest hop found at charge 0 (from H₂ to one H on metal and a hydroxyl), at 250 °C": {"sites": 8, "mean": {"r²SCAN": 6.5, "HSE06": 6.1, "DD-PBE0": 5.9, "HISS": 5.4, "HSE06, relaxed": 6.0}, "standard_deviation": {"r²SCAN": 1.9, "HSE06": 1.9, "DD-PBE0": 1.9, "HISS": 2.1, "HSE06, relaxed": 2.0}}, "log10 of the rate per second of the lowest hop found at charge 0 (from H₂ to one H on metal and a hydroxyl), at 400 °C": {"sites": 8, "mean": {"r²SCAN": 7.4, "HSE06": 7.1, "DD-PBE0": 6.9, "HISS": 6.6, "HSE06, relaxed": 7.0}, "standard_deviation": {"r²SCAN": 1.5, "HSE06": 1.5, "DD-PBE0": 1.5, "HISS": 1.6, "HSE06, relaxed": 1.5}}, "the barrier of the lowest hop found at charge 0 (H₂ moves to another place), in eV": {"sites": 7, "mean": {"r²SCAN": 0.9, "HSE06": 0.91, "DD-PBE0": 0.9, "HISS": 0.9, "HSE06, relaxed": 0.92}, "standard_deviation": {"r²SCAN": 0.56, "HSE06": 0.55, "DD-PBE0": 0.54, "HISS": 0.53, "HSE06, relaxed": 0.55}, "least": {"r²SCAN": 0.36, "HSE06": 0.38, "DD-PBE0": 0.38, "HISS": 0.36, "HSE06, relaxed": 0.39}, "most": {"r²SCAN": 1.96, "HSE06": 1.95, "DD-PBE0": 1.91, "HISS": 1.88, "HSE06, relaxed": 1.95}}, "log10 of the rate per second of the lowest hop found at charge 0 (H₂ moves to another place), at 100 °C": {"sites": 6, "mean": {"r²SCAN": -1.7, "HSE06": -2.0, "DD-PBE0": -1.9, "HISS": -2.0, "HSE06, relaxed": -2.0}, "standard_deviation": {"r²SCAN": 9.0, "HSE06": 8.9, "DD-PBE0": 8.6, "HISS": 8.4, "HSE06, relaxed": 8.8}}, "log10 of the rate per second of the lowest hop found at charge 0 (H₂ moves to another place), at 250 °C": {"sites": 6, "mean": {"r²SCAN": 2.1, "HSE06": 1.9, "DD-PBE0": 1.9, "HISS": 1.9, "HSE06, relaxed": 1.8}, "standard_deviation": {"r²SCAN": 6.6, "HSE06": 6.5, "DD-PBE0": 6.3, "HISS": 6.1, "HSE06, relaxed": 6.5}}, "log10 of the rate per second of the lowest hop found at charge 0 (H₂ moves to another place), at 400 °C": {"sites": 6, "mean": {"r²SCAN": 4.1, "HSE06": 4.0, "DD-PBE0": 4.0, "HISS": 4.0, "HSE06, relaxed": 4.0}, "standard_deviation": {"r²SCAN": 5.3, "HSE06": 5.2, "DD-PBE0": 5.1, "HISS": 4.9, "HSE06, relaxed": 5.2}}}